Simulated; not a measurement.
{"series": "A free film of cubic (fluorite, Fm-3m) CeO2 with (100) faces, 6 layers of cations thick, at its crystal's own lattice, with n × (H2O taken up) on each face of the cell", "what_changes": "the number n", "about": "These values are gathered from the members' own records, and the series may have further members that aren't given here. A pair of members is compared in the methods that have both. The methods disagree on it if two put it in opposite orders, each by more than any stated margin, and it's otherwise too close to tell if one is within that margin. Signs are counted likewise. A percentage is null where the mean size is within the margin. Agreement between methods doesn't show that they're right.", "quantities": [{"quantity": "the mean surface energy of its two faces, against free H2O at 0 K, in J/m²", "methods_and_checks": ["Single points, in VASP unless another code is named, on r²SCAN+rVV10 structures that the learned potential PET-MAD searched, at 0 K with static nuclei. One-shot HSE06 is HSE06's energy and levels on r²SCAN+rVV10's orbitals, without self-consistency. r²SCAN+rVV10's adsorption energies of water, with no vibrations, against 10 heats measured on oxides' powders: 39% off on average (our mark is 25%), and 10 are too large in size; the changes between them are 59% off (mark 50%), and 26 of 33 go the right way. This missed our marks. r²SCAN+rVV10's adsorption energies of water and ammonia, with no vibrations, against 6 from thermal desorption off single faces of TiO2 and MgO: 24% off on average (our mark is 25%), and 5 are too large in size; the changes between them are 40% off (mark 50%), and 6 of 6 go the right way. This met our marks. r²SCAN+rVV10's surface energies with water, against 7 measured on powders: 62% off on average (our mark is 25%), and 0 are too large in size; the changes between them are 92% off (mark 50%), and 13 of 17 go the right way. This missed our marks. A search with twice the effort, from another seed, found a lower form, by over 0.02 J/m², in 3 of 34 films with an ending or moved ions that keep their phase. The largest gain was 0.09 J/m², or 8% of their mean surface energy. The records give the forms so found, but a film with no such start may have missed as much."], "members": [{"member": "n = 1", "r²SCAN+rVV10": 0.932, "r²SCAN": 0.782, "PBEsol": 0.754, "LDA": 0.77, "one-shot HSE06": 0.735, "HSE06": 0.75}, {"member": "n = 2", "r²SCAN+rVV10": 0.002, "r²SCAN": -0.045, "PBEsol": -0.033, "LDA": -0.279, "one-shot HSE06": 0.037, "HSE06": 0.034}, {"member": "n = 3", "note": "Some of its molecules are on no cation, and its levels depend on how those are turned, so they aren't compared.", "r²SCAN+rVV10": -0.331, "r²SCAN": -0.319, "PBEsol": -0.326, "LDA": -0.718, "one-shot HSE06": -0.172, "HSE06": -0.176}, {"member": "n = 4", "note": "Some of its molecules are on no cation, and its levels depend on how those are turned, so they aren't compared.", "r²SCAN+rVV10": -0.814, "r²SCAN": -0.743, "PBEsol": -0.821, "LDA": -1.411, "one-shot HSE06": -0.528, "HSE06": -0.538}], "agreement": {"margin": 0.02, "all methods": {"on_each_member's_sign": {"agree": 3, "disagree": 1}, "on_each_pair's_order": {"agree": 6, "disagree": 0}}, "r²SCAN against r²SCAN+rVV10": {"on_each_member's_sign": {"agree": 3, "disagree": 0, "too_close_to_tell": 1}, "on_each_pair's_order": {"agree": 6, "disagree": 0}, "mean_difference": -0.0285, "mean_absolute_difference_as_percent_of_the_mean_size": 13.5, "mean_absolute_difference_in_changes_between_members_as_percent_of_their_mean_size": 13.0}, "PBEsol against r²SCAN+rVV10": {"on_each_member's_sign": {"agree": 3, "disagree": 0, "too_close_to_tell": 1}, "on_each_pair's_order": {"agree": 6, "disagree": 0}, "mean_difference": -0.0538, "mean_absolute_difference_as_percent_of_the_mean_size": 10.8, "mean_absolute_difference_in_changes_between_members_as_percent_of_their_mean_size": 10.4}, "LDA against r²SCAN+rVV10": {"on_each_member's_sign": {"agree": 3, "disagree": 0, "too_close_to_tell": 1}, "on_each_pair's_order": {"agree": 6, "disagree": 0}, "mean_difference": -0.357, "mean_absolute_difference_as_percent_of_the_mean_size": 68.6, "mean_absolute_difference_in_changes_between_members_as_percent_of_their_mean_size": 25.3}, "one-shot HSE06 against r²SCAN+rVV10": {"on_each_member's_sign": {"agree": 3, "disagree": 0, "too_close_to_tell": 1}, "on_each_pair's_order": {"agree": 6, "disagree": 0}, "mean_difference": 0.0707, "mean_absolute_difference_as_percent_of_the_mean_size": 32.6, "mean_absolute_difference_in_changes_between_members_as_percent_of_their_mean_size": 28.2}, "HSE06 against r²SCAN+rVV10": {"on_each_member's_sign": {"agree": 3, "disagree": 0, "too_close_to_tell": 1}, "on_each_pair's_order": {"agree": 6, "disagree": 0}, "mean_difference": 0.0702, "mean_absolute_difference_as_percent_of_the_mean_size": 31.0, "mean_absolute_difference_in_changes_between_members_as_percent_of_their_mean_size": 26.9}}}, {"quantity": "the film's energy over the compound's usual crystal, against free H2O at 0 K, in meV per cation", "methods_and_checks": ["Single points, in VASP unless another code is named, on r²SCAN+rVV10 structures that the learned potential PET-MAD searched, at 0 K with static nuclei. One-shot HSE06 is HSE06's energy and levels on r²SCAN+rVV10's orbitals, without self-consistency. r²SCAN+rVV10's adsorption energies of water, with no vibrations, against 10 heats measured on oxides' powders: 39% off on average (our mark is 25%), and 10 are too large in size; the changes between them are 59% off (mark 50%), and 26 of 33 go the right way. This missed our marks. r²SCAN+rVV10's adsorption energies of water and ammonia, with no vibrations, against 6 from thermal desorption off single faces of TiO2 and MgO: 24% off on average (our mark is 25%), and 5 are too large in size; the changes between them are 40% off (mark 50%), and 6 of 6 go the right way. This met our marks. r²SCAN+rVV10's surface energies with water, against 7 measured on powders: 62% off on average (our mark is 25%), and 0 are too large in size; the changes between them are 92% off (mark 50%), and 13 of 17 go the right way. This missed our marks. A search with twice the effort, from another seed, found a lower form, by over 0.02 J/m², in 3 of 34 films with an ending or moved ions that keep their phase. The largest gain was 0.09 J/m², or 8% of their mean surface energy. The records give the forms so found, but a film with no such start may have missed as much."], "members": [{"member": "n = 1", "r²SCAN+rVV10": 285.6, "r²SCAN": 239.6, "PBEsol": 230.9, "LDA": 235.7, "one-shot HSE06": 225.3, "HSE06": 229.6}, {"member": "n = 2", "r²SCAN+rVV10": 0.7, "r²SCAN": -13.9, "PBEsol": -10.0, "LDA": -85.4, "one-shot HSE06": 11.2, "HSE06": 10.5}, {"member": "n = 3", "note": "Some of its molecules are on no cation, and its levels depend on how those are turned, so they aren't compared.", "r²SCAN+rVV10": -101.3, "r²SCAN": -97.8, "PBEsol": -99.9, "LDA": -219.8, "one-shot HSE06": -52.6, "HSE06": -53.9}, {"member": "n = 4", "note": "Some of its molecules are on no cation, and its levels depend on how those are turned, so they aren't compared.", "r²SCAN+rVV10": -249.3, "r²SCAN": -227.5, "PBEsol": -251.4, "LDA": -432.3, "one-shot HSE06": -161.7, "HSE06": -164.8}], "agreement": {"margin": 3.0, "all methods": {"on_each_member's_sign": {"agree": 3, "disagree": 1}, "on_each_pair's_order": {"agree": 6, "disagree": 0}}, "r²SCAN against r²SCAN+rVV10": {"on_each_member's_sign": {"agree": 3, "disagree": 0, "too_close_to_tell": 1}, "on_each_pair's_order": {"agree": 6, "disagree": 0}, "mean_difference": -8.83, "mean_absolute_difference_as_percent_of_the_mean_size": 13.5, "mean_absolute_difference_in_changes_between_members_as_percent_of_their_mean_size": 13.0}, "PBEsol against r²SCAN+rVV10": {"on_each_member's_sign": {"agree": 3, "disagree": 0, "too_close_to_tell": 1}, "on_each_pair's_order": {"agree": 6, "disagree": 0}, "mean_difference": -16.5, "mean_absolute_difference_as_percent_of_the_mean_size": 10.8, "mean_absolute_difference_in_changes_between_members_as_percent_of_their_mean_size": 10.4}, "LDA against r²SCAN+rVV10": {"on_each_member's_sign": {"agree": 3, "disagree": 0, "too_close_to_tell": 1}, "on_each_pair's_order": {"agree": 6, "disagree": 0}, "mean_difference": -109.0, "mean_absolute_difference_as_percent_of_the_mean_size": 68.7, "mean_absolute_difference_in_changes_between_members_as_percent_of_their_mean_size": 25.3}, "one-shot HSE06 against r²SCAN+rVV10": {"on_each_member's_sign": {"agree": 3, "disagree": 0, "too_close_to_tell": 1}, "on_each_pair's_order": {"agree": 6, "disagree": 0}, "mean_difference": 21.6, "mean_absolute_difference_as_percent_of_the_mean_size": 32.5, "mean_absolute_difference_in_changes_between_members_as_percent_of_their_mean_size": 28.2}, "HSE06 against r²SCAN+rVV10": {"on_each_member's_sign": {"agree": 3, "disagree": 0, "too_close_to_tell": 1}, "on_each_pair's_order": {"agree": 6, "disagree": 0}, "mean_difference": 21.4, "mean_absolute_difference_as_percent_of_the_mean_size": 31.0, "mean_absolute_difference_in_changes_between_members_as_percent_of_their_mean_size": 26.9}}}, {"quantity": "the film's gap, in eV", "methods_and_checks": ["Single points, in VASP unless another code is named, on r²SCAN+rVV10 structures that the learned potential PET-MAD searched, at 0 K with static nuclei. One-shot HSE06 is HSE06's energy and levels on r²SCAN+rVV10's orbitals, without self-consistency. The crystals' ionisation energies in HSE06, one-shot or self-consistent, against 9 from photoemission on oxides and GaN: 7% off on average (our mark is 10%), and 3 are too large in size; the changes between them are 71% off (mark 50%), and 24 of 27 go the right way. This missed our marks. A search with twice the effort, from another seed, found a lower form, by over 0.02 J/m², in 3 of 34 films with an ending or moved ions that keep their phase. The largest gain was 0.09 J/m², or 8% of their mean surface energy. The records give the forms so found, but a film with no such start may have missed as much. With hydrogen on the faces, the levels depend on which of several nearly tied arrangements is lowest. In 33 of our first 94 watered films with several forms, those within 0.1 eV of each other differed by over 0.5 eV in the vacuum's step, and by up to 1.9 eV, or 30% of an ionisation energy. One-shot gaps are wider than self-consistent ones by 10% in TiO2, 32% in CeO2, and within 5% of them in our other compounds that had both."], "members": [{"member": "n = 1", "r²SCAN+rVV10": 2.13, "one-shot HSE06": 4.4, "HSE06": 3.48}, {"member": "n = 2", "r²SCAN+rVV10": 2.22, "one-shot HSE06": 4.53, "HSE06": 3.56}, {"member": "n = 3", "note": "Some of its molecules are on no cation, and its levels depend on how those are turned, so they aren't compared."}, {"member": "n = 4", "note": "Some of its molecules are on no cation, and its levels depend on how those are turned, so they aren't compared."}], "agreement": {"margin": 0.05, "all methods": {"on_each_member's_sign": {"agree": 2, "disagree": 0}, "on_each_pair's_order": {"agree": 1, "disagree": 0}}, "one-shot HSE06 against r²SCAN+rVV10": {"on_each_member's_sign": {"agree": 2, "disagree": 0}, "on_each_pair's_order": {"agree": 1, "disagree": 0}, "mean_difference": 2.29, "mean_absolute_difference_as_percent_of_the_mean_size": 105.3, "mean_absolute_difference_in_changes_between_members_as_percent_of_their_mean_size": 44.4}, "HSE06 against r²SCAN+rVV10": {"on_each_member's_sign": {"agree": 2, "disagree": 0}, "on_each_pair's_order": {"agree": 1, "disagree": 0}, "mean_difference": 1.34, "mean_absolute_difference_as_percent_of_the_mean_size": 61.8, "mean_absolute_difference_in_changes_between_members_as_percent_of_their_mean_size": 11.1}}}, {"quantity": "the crystal's ionisation energy through the film's faces, as their mean, in eV", "methods_and_checks": ["Single points, in VASP unless another code is named, on r²SCAN+rVV10 structures that the learned potential PET-MAD searched, at 0 K with static nuclei. One-shot HSE06 is HSE06's energy and levels on r²SCAN+rVV10's orbitals, without self-consistency. The crystals' ionisation energies in HSE06, one-shot or self-consistent, against 9 from photoemission on oxides and GaN: 7% off on average (our mark is 10%), and 3 are too large in size; the changes between them are 71% off (mark 50%), and 24 of 27 go the right way. This missed our marks. A search with twice the effort, from another seed, found a lower form, by over 0.02 J/m², in 3 of 34 films with an ending or moved ions that keep their phase. The largest gain was 0.09 J/m², or 8% of their mean surface energy. The records give the forms so found, but a film with no such start may have missed as much. With hydrogen on the faces, the levels depend on which of several nearly tied arrangements is lowest. In 33 of our first 94 watered films with several forms, those within 0.1 eV of each other differed by over 0.5 eV in the vacuum's step, and by up to 1.9 eV, or 30% of an ionisation energy. One-shot gaps are wider than self-consistent ones by 10% in TiO2, 32% in CeO2, and within 5% of them in our other compounds that had both."], "members": [{"member": "n = 1", "r²SCAN+rVV10": 6.7, "one-shot HSE06": 7.25, "HSE06": 7.41}, {"member": "n = 2", "r²SCAN+rVV10": 6.29, "one-shot HSE06": 6.85, "HSE06": 7.0}, {"member": "n = 3", "note": "Some of its molecules are on no cation, and its levels depend on how those are turned, so they aren't compared."}, {"member": "n = 4", "note": "Some of its molecules are on no cation, and its levels depend on how those are turned, so they aren't compared."}], "agreement": {"margin": 0.05, "all methods": {"on_each_member's_sign": {"agree": 2, "disagree": 0}, "on_each_pair's_order": {"agree": 1, "disagree": 0}}, "one-shot HSE06 against r²SCAN+rVV10": {"on_each_member's_sign": {"agree": 2, "disagree": 0}, "on_each_pair's_order": {"agree": 1, "disagree": 0}, "mean_difference": 0.555, "mean_absolute_difference_as_percent_of_the_mean_size": 8.5, "mean_absolute_difference_in_changes_between_members_as_percent_of_their_mean_size": 2.4}, "HSE06 against r²SCAN+rVV10": {"on_each_member's_sign": {"agree": 2, "disagree": 0}, "on_each_pair's_order": {"agree": 1, "disagree": 0}, "mean_difference": 0.71, "mean_absolute_difference_as_percent_of_the_mean_size": 10.9, "mean_absolute_difference_in_changes_between_members_as_percent_of_their_mean_size": 0.0}}}, {"quantity": "the energy of the change from the bare film, against free H2O at 0 K, in eV for each (H2O taken up)", "methods_and_checks": ["Single points, in VASP unless another code is named, on r²SCAN+rVV10 structures that the learned potential PET-MAD searched, at 0 K with static nuclei. One-shot HSE06 is HSE06's energy and levels on r²SCAN+rVV10's orbitals, without self-consistency. r²SCAN+rVV10's adsorption energies of water, with no vibrations, against 10 heats measured on oxides' powders: 39% off on average (our mark is 25%), and 10 are too large in size; the changes between them are 59% off (mark 50%), and 26 of 33 go the right way. This missed our marks. r²SCAN+rVV10's adsorption energies of water and ammonia, with no vibrations, against 6 from thermal desorption off single faces of TiO2 and MgO: 24% off on average (our mark is 25%), and 5 are too large in size; the changes between them are 40% off (mark 50%), and 6 of 6 go the right way. This met our marks. r²SCAN+rVV10's surface energies with water, against 7 measured on powders: 62% off on average (our mark is 25%), and 0 are too large in size; the changes between them are 92% off (mark 50%), and 13 of 17 go the right way. This missed our marks. A search with twice the effort, from another seed, found a lower form, by over 0.02 J/m², in 3 of 34 films with an ending or moved ions that keep their phase. The largest gain was 0.09 J/m², or 8% of their mean surface energy. The records give the forms so found, but a film with no such start may have missed as much."], "members": [{"member": "n = 1", "r²SCAN+rVV10": -1.814, "r²SCAN": -1.638, "PBEsol": -1.627, "LDA": -2.101, "one-shot HSE06": -1.424, "HSE06": -1.439}, {"member": "n = 2", "r²SCAN+rVV10": -1.762, "r²SCAN": -1.58, "PBEsol": -1.536, "LDA": -2.014, "one-shot HSE06": -1.354, "HSE06": -1.377}, {"member": "n = 3", "note": "Some of its molecules are on no cation, and its levels depend on how those are turned, so they aren't compared.", "r²SCAN+rVV10": -1.379, "r²SCAN": -1.221, "PBEsol": -1.204, "LDA": -1.612, "one-shot HSE06": -1.03, "HSE06": -1.047}, {"member": "n = 4", "note": "Some of its molecules are on no cation, and its levels depend on how those are turned, so they aren't compared.", "r²SCAN+rVV10": -1.256, "r²SCAN": -1.11, "PBEsol": -1.13, "LDA": -1.527, "one-shot HSE06": -0.937, "HSE06": -0.951}], "agreement": {"margin": 0.03, "all methods": {"on_each_member's_sign": {"agree": 4, "disagree": 0}, "on_each_pair's_order": {"agree": 6, "disagree": 0}}, "r²SCAN against r²SCAN+rVV10": {"on_each_member's_sign": {"agree": 4, "disagree": 0}, "on_each_pair's_order": {"agree": 6, "disagree": 0}, "mean_difference": 0.165, "mean_absolute_difference_as_percent_of_the_mean_size": 10.7, "mean_absolute_difference_in_changes_between_members_as_percent_of_their_mean_size": 6.1}, "PBEsol against r²SCAN+rVV10": {"on_each_member's_sign": {"agree": 4, "disagree": 0}, "on_each_pair's_order": {"agree": 6, "disagree": 0}, "mean_difference": 0.179, "mean_absolute_difference_as_percent_of_the_mean_size": 11.5, "mean_absolute_difference_in_changes_between_members_as_percent_of_their_mean_size": 15.2}, "LDA against r²SCAN+rVV10": {"on_each_member's_sign": {"agree": 4, "disagree": 0}, "on_each_pair's_order": {"agree": 6, "disagree": 0}, "mean_difference": -0.261, "mean_absolute_difference_as_percent_of_the_mean_size": 16.8, "mean_absolute_difference_in_changes_between_members_as_percent_of_their_mean_size": 8.8}, "one-shot HSE06 against r²SCAN+rVV10": {"on_each_member's_sign": {"agree": 4, "disagree": 0}, "on_each_pair's_order": {"agree": 6, "disagree": 0}, "mean_difference": 0.366, "mean_absolute_difference_as_percent_of_the_mean_size": 23.6, "mean_absolute_difference_in_changes_between_members_as_percent_of_their_mean_size": 15.0}, "HSE06 against r²SCAN+rVV10": {"on_each_member's_sign": {"agree": 4, "disagree": 0}, "on_each_pair's_order": {"agree": 6, "disagree": 0}, "mean_difference": 0.349, "mean_absolute_difference_as_percent_of_the_mean_size": 22.5, "mean_absolute_difference_in_changes_between_members_as_percent_of_their_mean_size": 13.8}}}, {"quantity": "the mean surface stress, in N/m", "methods_and_checks": ["Single points, in VASP unless another code is named, on r²SCAN+rVV10 structures that the learned potential PET-MAD searched, at 0 K with static nuclei. One-shot HSE06 is HSE06's energy and levels on r²SCAN+rVV10's orbitals, without self-consistency. It hasn't been checked against measurements. A search with twice the effort, from another seed, found a lower form, by over 0.02 J/m², in 3 of 34 films with an ending or moved ions that keep their phase. The largest gain was 0.09 J/m², or 8% of their mean surface energy. The records give the forms so found, but a film with no such start may have missed as much."], "members": [{"member": "n = 1", "r²SCAN+rVV10": -0.21}, {"member": "n = 2", "r²SCAN+rVV10": -0.62}, {"member": "n = 3", "note": "Some of its molecules are on no cation, and its levels depend on how those are turned, so they aren't compared.", "r²SCAN+rVV10": -0.86}, {"member": "n = 4", "note": "Some of its molecules are on no cation, and its levels depend on how those are turned, so they aren't compared.", "r²SCAN+rVV10": -0.78}]}]}